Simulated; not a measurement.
{"formula": "Sr4Ag2Mn3O8Se2", "space_group": "I4/mmm", "property": "magnetic moments under pressure", "method": {"name": "r²SCAN, from cells of slightly less and more volume with the shape and atoms relaxed, at 0 K", "program": "dft", "known_error": "In our tests of r²SCAN on three strongly magnetic metals, the net moment's fall with pressure was within 12% of the measured one in two of them, but three times too small in YFe₂, and in 29 crystals whose d ln m/d ln V was 1 or more, another meta-GGA found no magnetic order in half, and typically differed by a factor of two in the rest."}, "notes": ["The remaining notes are on the crystal's structure and ground state.", "Without a U, r²SCAN can turn an insulating oxide or halide with moments into a metal.", "r²SCAN can give a metal moments that are too large, or that the real one lacks, and can choose the wrong order."], "caution": "The crystal's structure or ground state is in some doubt; see the notes after the results.", "values": {"log_moment_slope_with_log_volume": 0.22, "hydrostatic_bulk_modulus_GPa": 101}, "structure": {"cell": {"a": 3.909, "c": 36.598}, "sites": [["Ag", "4d", 0, 0.5, 0.25], ["Sr", "4e", 0, 0, 0.3454], ["Sr", "4e", 0, 0, 0.4496], ["Mn", "2a", 0, 0, 0], ["Mn", "4e", 0, 0, 0.104], ["O", "4c", 0, 0.5, 0], ["O", "4e", 0, 0, 0.0527], ["O", "8g", 0, 0.5, 0.1109], ["Se", "4e", 0, 0, 0.1964]], "relaxed_in": "r²SCAN", "starting_structure": "a calculated one from the Open Quantum Materials Database"}, "ground_state": {"method": "r²SCAN", "program": "dft", "energy_above_hull_meV_per_atom": 36, "magnetic_order": "ferromagnetic", "kind_of_order_is_decided_in_this_method": false}, "notes_on_the_results": {"notes": ["With 2% less and more volume (steps of 0.02 in ln V), and the shape and atoms relaxed, in the same magnetic order, the pressure changes by +2.12 and −1.93 GPa, which is a bulk modulus of 101 GPa. Each 1% of volume changes a by 0.24% and c by 0.53%.", "The integral of the spin density's size, which is 0.62 μB per atom, changes by −0.42% when squeezed and by +0.44% when stretched, so d ln m/d ln V is 0.22. The net moment doesn't change.", "The remaining notes are on the crystal's structure and ground state.", "The magnetic order is undecided, since the lowest states are too close to rank with confidence.", "The Mn ions lie on a symmetry axis and, by a rough count from the net moment, may have their d level partly filled, and no run started from a Jahn–Teller distortion that alternates from ion to ion. So r²SCAN could have missed a gap that needs such a distortion, or an order of the orbitals or charges."]}, "run_times": {"this_property": ["r²SCAN relaxation in a fixed cell, 5 runs (19 atoms, 324 k-points, spin-polarised): from 46 s (3 steps) to 96 s (5 steps) on 16 vCPUs (Intel Xeon), summing to 5.5 min."]}}